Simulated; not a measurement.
{"formula": "Sc8Rh", "space_group": "I4/mmm", "property": "relaxed structure and formation energy", "method": {"name": "r²SCAN", "program": "dft", "known_error": "On alloys and other crystals with few anions or none in our tests, it missed measured formation enthalpies by 0.05 eV per atom and volumes by 1.5% on average. Its competing phases and elements may have used any of our builds. Put on one zero, their energies agreed within 0.13 meV per atom in nine of ten, but about one magnetic run in fifty ended in another state."}, "notes": ["A learned potential took the relaxation's first steps, and DFT finished it. No distortion of lower symmetry was looked for, except any that an order of spins or orbitals brings, so the crystal may be unstable against one.", "The hull is built from a list of measured and predicted phases of these elements, in the same method. Most of those were relaxed by a learned potential and then loosely by DFT, which in a few left the potential's cell as it was.", "In our tests the cohesive energies of 22 transition metals missed by 0.4 eV per atom on average, and a compound carries its elements' errors in proportion.", "The states at the Fermi level are averaged over about 0.1 eV.", "A label such as Sc1 counts that element's sites, in the structure's order.", "The formation energy is relative to hcp Sc (ferromagnetic in r²SCAN, unlike the real metal; the moments lower that metal by about 40 meV per Sc atom) and fcc Rh.", "Our list of phases has no other structure of this formula, so none was compared."], "caution": "Some of these results are doubtful; see the notes after them.", "values": {"formation_energy_eV_per_atom": -0.136, "energy_above_hull_meV_per_atom": 120, "cohesive_energy_eV_per_atom": 4.32, "band_gap_eV": 0.0, "states_at_fermi_level_per_eV_per_atom": 1.01, "unenhanced_sommerfeld_coefficient_mJ_per_K2_per_mol_of_atoms": 2.39, "density_g_per_cm3": 3.72, "volume_Å3_per_atom": 22.94, "magnetic_order": "ferrimagnetic", "kind_of_order_is_decided_in_this_method": false, "net_moment_μB_per_formula_unit": 0.48, "dimensions_of_bonding": 3, "is_polar": false, "nearest_neighbours_Å": {"Sc–Rh": 2.84, "Sc–Sc": 3.06}, "neighbours": {"Sc1": "2 Rh at 2.84 Å (77° apart) and 10 Sc (6 at 3.14 to 3.15 and 4 at 3.53 to 3.65 Å)", "Sc2": "11 Sc (4 at 3.06, 4 at 3.14 and 3 at 3.53 Å)", "Rh": "8 Sc at 2.84 Å [cube]"}, "shortest_distances_of_other_pairs_Å": {"Rh–Rh": 3.53}, "lowest_mixture_of_other_formulas": [{"formula": "Sc57Rh13", "space_group": "Pm-3", "share_of_atoms": 0.598, "formation_energy_eV_per_atom": -0.427, "structure_is_from": "the Materials Project"}, {"formula": "Sc", "share_of_atoms": 0.402}], "energy_above_that_mixture_meV_per_atom": 120}, "structure": {"cell": {"a": 10.81, "c": 3.534}, "sites": [["Sc", "8h", 0.3544, 0.3544, 0], ["Sc", "8i", 0.3369, 0, 0], ["Rh", "2a", 0, 0, 0]], "relaxed_in": "r²SCAN", "before_relaxation": {"source": "a calculated one from the Alexandria database", "space_group": "I4/mmm", "cell": {"a": 10.775, "c": 3.529}, "sites": [["Sc", "8h", 0.3536, 0.3536, 0], ["Sc", "8i", 0.3369, 0, 0], ["Rh", "2a", 0, 0, 0]]}}, "notes_on_the_results": {"notes": ["The magnetic order is undecided, since the lowest states are too close to rank with confidence. DFT often gives a metal weak moments that the real one lacks, so this one's may not be real."]}, "run_times": {"relaxation_and_ground_state": ["The learned potential PET-MAD, first guess at the structure, which DFT may not use (9 atoms): 23 s on 4 vCPUs (Intel Xeon).", "r²SCAN single point, 5 runs (9 atoms): from 7 s (375 k-points, light settings) to 35 s (81 k-points, spin-polarised) on 4 vCPUs, summing to 1.9 min.", "r²SCAN single point, 12 runs (spin-polarised): from 18 s (9 atoms, 375 k-points, light settings) to 2.5 min (18 atoms, 160 k-points, light settings) on 16 vCPUs, summing to 13 min.", "r²SCAN relaxation, 3 runs (9 atoms): from 17 s (192 k-points, spin-polarised, 5 steps) to 42 s (648 k-points, spin-polarised, 4 steps) on 16 vCPUs, summing to 88 s.", "r²SCAN single point with band energies (9 atoms, 648 k-points, bands at 130 k-points, spin-polarised): 62 s on 16 vCPUs (Intel Xeon).", "Together these used 4.3 vCPU-hours."]}}